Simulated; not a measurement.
{"title": "Dissociative adsorption, on bare monoclinic HfO₂(-111): Hf(NMe₂)₄ dissociates at its bond to NMe₂", "sort": "dissociative adsorption", "process": "Steps of this sort occur in chemical vapour and atomic layer deposition. These molecules and this surface are one of many combinations that were calculated for comparison, and need not be a working process.", "equation": "Hf(NMe₂)₄ → Hf(NMe₂)₃* + NMe₂*", "notation": "A star marks what is bound to the surface. NMe₂ is dimethylamido.", "surface": "bare monoclinic HfO₂(-111)", "molecules": ["Hf(NMe₂)₄, tetrakis(dimethylamido)hafnium (TDMAH)"], "series": [{"series": "on several surfaces: Hf(NMe₂)₄ dissociates at its bond to NMe₂", "what_changes": "the surface", "here": "bare monoclinic HfO₂(-111)"}, {"series": "on bare monoclinic HfO₂(-111): M(NMe₂)₄ dissociates at its bond to NMe₂", "what_changes": "the central atom M", "here": "Hf"}, {"series": "on bare monoclinic HfO₂(-111): HfL₄ dissociates at its bond to L", "what_changes": "the ligand L", "here": "NMe₂"}, {"series": "on bare monoclinic HfO₂(-111): a precursor of Hf dissociates at its bond to NMe₂", "what_changes": "the rest of the precursor", "here": "Hf(NMe₂)₄"}, {"series": "on bare monoclinic HfO₂(-111): Hf(NMe₂)₄ loses one NMe₂ after another, the first as it arrives from the gas", "what_changes": "the number of ligands already lost", "here": 0}], "method": {"slab": "The slab was cut from the bulk crystal, with 3 trilayers, of which the lowest is held. Its back is bare and relaxed. The cell has r²SCAN+rVV10's own lattice constants. For this record DFT relaxed all but the 36 held atoms of the slab's 108 (Hf₃₆O₇₂), in a periodic cell of 11.87 by 12.09 Å at 114° (1.31 nm²) that is 27.5 Å high.", "dft": "Plane-wave PAW DFT in our DFT code, with a cutoff of 540 eV (around which the plane waves fade out), the Γ point alone, Gaussian smearing of 0.01 eV and a dipole correction. Each gas is one molecule in a box, at the same cutoff. Structures were converged on r²SCAN+rVV10's own forces, to 0.03 eV/Å unless a doubt says otherwise, by our optimiser, in which a learned potential only chooses the next point. Each energy is then a single point with a search for lower electronic states, magnetic ones included. The values in HSE06-D3(BJ), rev-vdW-DF2, RPBE and ωB97M-V are such single points on r²SCAN+rVV10's structures, and not those methods' own minima or saddles. RPBE has no dispersion term, so can put a state that dispersion binds, as it does a large adsorbed molecule, far too high.", "search": "Paths were searched with the potential PET-MAD (PET-MAD-S 1.6, learned from r²SCAN without spin), with D3(BJ) added. From 16 choices of reacting atoms it relaxed 224 poses with the bonds half made, tried to climb from 40 of them to saddles, and drove the bonds from 52 other starts, and found 32 paths, repeats included. The choices were of these sorts: with the molecule's Hf brought to an O atom bonded to two Hf, and its N to a Hf atom bonded to six O, across the bond between those; with the molecule's Hf brought to an O atom bonded to two Hf, and its N to a Hf atom bonded to six O; with the molecule's Hf brought to an O atom bonded to three Hf, and its N to a Hf atom bonded to six O, across the bond between those; with the molecule's Hf brought to an O atom bonded to three Hf, and its N to a Hf atom bonded to six O; with the molecule's Hf brought to an O atom bonded to four Hf, and its N to a Hf atom bonded to six O; with the molecule's Hf brought to an O atom bonded to four Hf, and its N to a Hf atom bonded to six O, across the bond between those. A second learned potential made 186 further searches for saddles and relaxed 200 poses of the adsorbed gas. The path that is given began as the second potential's proposal. 6 of the lowest paths were then tried in DFT. The record gives one that runs downhill from the gas if there is one, and otherwise the lowest, preferring those without side reactions. Each saddle has a negative curvature in DFT, and was followed down on both sides. A lower path, or another reaction altogether, may exist. Any barrier between the gas and the path's start wasn't searched for in DFT.", "zero_point_terms": "They are harmonic, from the vibrations of 16 atoms at and around the reacting bonds, with all the others held. Each is for r²SCAN+rVV10's own states, and needn't suit a method whose value is between others. None is given for a value whose free molecule isn't wholly among those atoms.", "warnings": "The optimiser's points go through the program's interface for dynamics, which can warn of a trajectory's energy whenever the search jumps to an unrelated structure. A real change of electronic state at a given structure shows against its single point, and is then listed as a doubt."}, "known_errors": ["This sort of step missed our check against measurements. Against 2 measured activation energies of water's and methanol's sticking on Si(001), with zero-point terms added, r²SCAN+rVV10 was off by 0.45 eV on average (123% of their mean size), and too low in each. On the same structures the error was 0.27 eV (74%) in HSE06-D3(BJ), 0.33 eV (92%) in rev-vdW-DF2, 0.15 eV (40%) in RPBE. An apparent activation energy of sticking is only a rough measure of the saddle's energy from the gas. No precursor was checked.", "In 97 random steps of this kind, searched with one potential, a second search with twice the tries found a path more than 0.1 eV lower, or one with no barrier, in 16, where barriers averaged 0.9 eV. Three slower ones hadn't ended, and neither search can find a mechanism that wasn't among its routes.", "On our structures, mostly of non-metals, VASP's single points repeated 133 of r²SCAN+rVV10's barriers to 0.008 eV on average (1% of their mean size), and 159 reaction energies to 0.012 eV (1%). A finer k-mesh moved such values by under 0.01 eV on average (under 1%), and by 0.17 eV at most.", "Energies are electronic ones, extrapolated to no smearing, with no zero-point, thermal or entropy terms and no spin–orbit coupling. They hold for this slab and coverage, and the slab's size wasn't varied for this case."], "doubts": ["Some of these results are doubtful; see the notes after them."], "reacting_bonds": {"site_and_mechanism": "with the molecule's Hf brought to an O atom bonded to three Hf, and its N to a Hf atom bonded to six O, across the bond between those", "bonds_to_form": ["Hf109–O104", "N111–Hf98"], "bonds_to_break": ["Hf109–N111"], "bonds_free_to_break_or_stay": ["O104–Hf98"]}, "outcome": "One saddle was found on the path.", "values": [{"quantity": "barrier, for a later part of the step"}, {"quantity": "saddle's energy from the gas, for a later part of the step"}, {"quantity": "reverse barrier, for a part of the step"}, {"quantity": "adsorption energy", "definition": "The energy of the adsorbed complex less that of the reactants apart. It's negative where the gas binds, before it reacts. Only places near the reacting sites were searched.", "eV": {"r²SCAN+rVV10": -3.91, "HSE06-D3(BJ)": -4.05, "rev-vdW-DF2": -3.16, "RPBE": -0.06, "ωB97M-V": -4.24}, "agreement": "The slab's 4 methods with dispersion agree on the sign, and span 1.08 eV, or 28% of r²SCAN+rVV10's value. RPBE, without dispersion, has the same sign as r²SCAN+rVV10."}, {"quantity": "reaction energy", "definition": "The energy of the path's end less that of the reactants apart. It's negative where the step releases energy. The product is the minimum in which this path ends, and may not be the lowest.", "eV": {"r²SCAN+rVV10": -3.13, "HSE06-D3(BJ)": -3.28, "rev-vdW-DF2": -2.46, "RPBE": 0.41, "ωB97M-V": -3.37}, "agreement": "The slab's 4 methods with dispersion agree on the sign, and span 0.91 eV, or 29% of r²SCAN+rVV10's value. RPBE, without dispersion, has the opposite sign to r²SCAN+rVV10."}, {"quantity": "reaction energy to the lowest product found", "definition": "The same equation's energy, to the lowest product of a separate search over sites and conformers, which a learned potential proposed and DFT relaxed. No path to that product was calculated. This case's series take this value. Its route or site, before it relaxed: with the molecule's Hf brought to an O atom bonded to two Hf, and its N to a Hf atom bonded to six O. In it Hf92 is bonded to N111, O104, O85, O95, O102, O80 and O71; O107 is bonded to Hf109, Hf83 and Hf97; Hf109 is bonded to O107, N129, N120, N138, O100 and O86; N111 is bonded to C110, C112 and Hf92.", "eV": {"r²SCAN+rVV10": -4.19, "HSE06-D3(BJ)": -4.4, "rev-vdW-DF2": -3.45, "RPBE": -0.43, "ωB97M-V": -4.45}, "agreement": "The slab's 4 methods with dispersion agree on the sign, and span 1.00 eV, or 24% of r²SCAN+rVV10's value. RPBE, without dispersion, has the same sign as r²SCAN+rVV10."}], "notes": ["No rate is given, since the barrier or the vibrations that were calculated don't support one."], "states": {"about": "All of these are r²SCAN+rVV10's, unless a key names another method. An atom's number is its place in the cell, and a bonded neighbour is any atom within about 1.3 times the sum of the covalent radii, which at a saddle can be a mere contact. Energies count from the surface before the step, with any arriving gas far away. An imaginary wavenumber is from DFT's curvature along a direction that the optimiser's model gave, so its size is a lower limit. A slab's gap and edges are those of the whole thin slab at its k-points, surface states and underside included, so they aren't the material's own. Where a molecule has no bound empty level, its LUMO is a state of its box. The dipole is the whole cell's, and is positive where its positive end is on top.", "in_order": [{"state": "the surface before the step", "is": "a minimum", "lengths_Å": {"O104–Hf98": 2.26}, "bonded_neighbours_Å": {"Hf98": "O108 1.97, O74 1.99, O95 2.11, O77 2.24, O101 2.25, O104 2.26", "O104": "Hf92 2.07, Hf83 2.10, Hf98 2.26"}, "bader_charges_e": {"Hf98": 2.69, "O104": -1.35}, "gap_eV": {"r²SCAN+rVV10": 4.56, "HSE06-D3(BJ)": 5.67}, "band_edges_from_the_vacuum_eV": {"r²SCAN+rVV10": {"highest_filled": -6.86, "lowest_empty": -2.3}, "HSE06-D3(BJ)": {"highest_filled": -7.54, "lowest_empty": -1.87}}, "dipole_e_Å": 0.0}, {"state": "the arriving gas", "is": "a molecule of HfC₈H₂₄N₄", "lengths_Å": {"Hf109–N111": 2.03}, "bonded_neighbours_Å": {"Hf109": "N111 2.03, N129 2.03, N138 2.04, N120 2.04", "N111": "C112 1.44, C110 1.45, Hf109 2.03"}, "bader_charges_e": {"Hf109": 2.4, "N111": -1.27}, "homo_lumo_gap_eV": {"r²SCAN+rVV10": 4.44, "HSE06-D3(BJ)": 4.79}}, {"state": "the adsorbed complex", "is": "a minimum off the path, the lowest that was found with the gas whole, which may lie at another site", "energy_eV": -3.91, "lengths_Å": {"Hf109–N111": 2.28, "Hf109–O107": 2.18, "N138–Hf97": 2.28}, "bonded_neighbours_Å": {"Hf97": "O94 2.06, O73 2.09, O107 2.16, O76 2.16, O103 2.16, O100 2.37, N138 2.28", "O107": "Hf83 2.06, Hf97 2.16, Hf109 2.18", "Hf109": "N129 2.05, N120 2.07, N138 2.22, N111 2.28, O107 2.18, O100 2.36", "N111": "C112 1.46, C110 1.48, Hf109 2.28, Hf93 2.32", "N138": "C139 1.46, C137 1.46, Hf109 2.22, Hf97 2.28"}, "bader_charges_e": {"Hf97": 2.69, "O107": -1.34, "Hf109": 2.55, "N111": -1.26, "N138": -1.28, "sum over the atoms from the gas": 0.1}, "gap_eV": {"r²SCAN+rVV10": 2.92, "HSE06-D3(BJ)": 3.9}, "dipole_e_Å": 0.39, "other_bonds_since_the_reactants": "Hf93–N111, Hf97–N138, O100–Hf109 and O107–Hf109 formed"}, {"state": "the path's start", "is": "a minimum", "energy_eV": -2.79, "lengths_Å": {"Hf109–O104": 2.12, "N111–Hf98": 2.46, "Hf109–N111": 2.49, "O104–Hf98": 2.59}, "other_bonds_since_the_reactants": "Hf89–N138 and O107–Hf109 formed, and Hf109–N138 parted"}, {"state": "the saddle", "is": "a saddle", "lengths_Å": {"Hf109–O104": 2.1, "N111–Hf98": 2.33, "O104–Hf98": 2.67}, "angles_deg": {"N111–Hf109–O104": 63, "Hf98–O104–Hf109": 123, "Hf109–N111–Hf98": 111, "O104–Hf98–N111": 62}, "imaginary_wavenumber_per_cm": 45, "bonded_neighbours_Å": {"Hf98": "O108 1.94, O95 2.14, O74 2.16, O101 2.20, O77 2.31, O104 2.67, N111 2.33", "O104": "Hf92 2.07, Hf109 2.10, Hf83 2.13, Hf98 2.67"}, "bader_charges_e": {"Hf98": 2.69, "O104": -1.37, "Hf109": 2.54, "N111": -1.22, "sum over the atoms from the gas": 0.04}, "gap_eV": {"r²SCAN+rVV10": 2.97, "HSE06-D3(BJ)": 3.94}, "dipole_e_Å": 0.38, "other_bonds_since_the_reactants": "Hf89–N138 and O107–Hf109 formed"}, {"state": "the path's end", "is": "a minimum", "energy_eV": -3.13, "lengths_Å": {"Hf109–O104": 2.12, "N111–Hf98": 2.07, "Hf109–N111": 3.96, "O104–Hf98": 3.03}, "bonded_neighbours_Å": {"Hf98": "O108 1.94, O95 2.15, O74 2.19, O101 2.20, O77 2.41, N111 2.07", "O104": "Hf92 2.12, Hf109 2.12, Hf83 2.13", "Hf109": "N120 2.05, N129 2.07, N138 2.22, O107 2.11, O104 2.12", "N111": "C110 1.44, C112 1.44, Hf98 2.07"}, "bader_charges_e": {"Hf98": 2.65, "O104": -1.36, "Hf109": 2.52, "N111": -1.23, "sum over the atoms from the gas": 0.12}, "gap_eV": {"r²SCAN+rVV10": 2.6, "HSE06-D3(BJ)": 3.57}, "dipole_e_Å": 0.39, "other_bonds_since_the_reactants": "Hf89–N138 and O107–Hf109 formed"}]}, "structures": {"about": "Positions in Å of the reacting groups and the atoms that hold them, with the vacuum along +z. The slab is periodic in its plane, so two bonded atoms may be printed a cell apart. The minima and saddles are r²SCAN+rVV10's.", "the path's start": "O74 5.96 6.26 12.37; O77 3.26 7.32 12.70; Hf83 2.11 9.10 13.14; Hf89 2.66 12.95 13.55; Hf92 5.19 10.65 13.52; O95 6.30 8.80 13.84; Hf98 5.04 7.09 14.11; O101 3.92 5.19 14.15; O104 3.83 9.36 14.38; O107 1.18 9.93 14.79; O108 6.64 6.25 14.85; Hf109 2.85 9.83 16.20; C110 2.55 6.61 16.36; N111 3.70 7.49 16.13; C112 4.66 7.20 17.21; H113 1.73 6.84 15.66; H114 2.81 5.55 16.28; H115 2.11 6.76 17.36; H116 4.24 7.43 18.20; H117 5.57 7.79 17.09; H118 4.95 6.14 17.20; C119 1.95 9.02 19.04; N120 1.52 9.39 17.71; C121 0.09 9.16 17.59; H122 1.66 7.98 19.28; H123 3.03 9.09 19.15; H124 1.48 9.66 19.81; H125 -0.26 9.37 16.58; H126 -0.47 9.79 18.30; H127 -0.17 8.11 17.82; C128 4.44 11.15 18.57; N129 4.48 10.47 17.29; C130 5.84 10.47 16.78; H131 4.96 10.57 19.34; H132 3.42 11.32 18.90; H133 4.95 12.13 18.53; H134 6.19 11.48 16.50; H135 6.54 10.08 17.53; H136 5.94 9.80 15.92; C137 3.40 13.26 16.45; N138 2.47 12.34 15.75; C139 1.16 12.61 16.36; H140 4.43 12.96 16.32; H141 3.28 14.31 16.10; H142 3.19 13.30 17.53; H143 0.40 11.90 16.02; H144 1.20 12.51 17.45; H145 0.79 13.63 16.15", "the saddle": "O74 5.97 6.23 12.37; O77 3.26 7.33 12.72; Hf83 2.10 9.10 13.15; Hf89 2.65 12.95 13.52; Hf92 5.18 10.65 13.53; O95 6.28 8.80 13.83; Hf98 5.06 7.07 14.15; O101 3.93 5.18 14.14; O104 3.79 9.41 14.42; O107 1.15 9.97 14.79; O108 6.67 6.24 14.85; Hf109 2.83 9.99 16.19; C110 2.67 6.58 16.36; N111 3.84 7.41 16.10; C112 4.78 7.18 17.21; H113 1.86 6.80 15.63; H114 2.88 5.50 16.34; H115 2.21 6.81 17.33; H116 4.34 7.48 18.17; H117 5.70 7.75 17.07; H118 5.06 6.12 17.30; C119 2.01 9.04 19.03; N120 1.56 9.43 17.70; C121 0.14 9.13 17.59; H122 1.77 7.99 19.24; H123 3.09 9.16 19.13; H124 1.53 9.64 19.81; H125 -0.23 9.35 16.59; H126 -0.45 9.70 18.32; H127 -0.06 8.06 17.79; C128 4.48 11.22 18.54; N129 4.50 10.54 17.26; C130 5.86 10.50 16.77; H131 4.99 10.63 19.32; H132 3.45 11.40 18.88; H133 4.99 12.20 18.50; H134 6.25 11.49 16.48; H135 6.55 10.10 17.53; H136 5.95 9.82 15.92; C137 3.36 13.29 16.46; N138 2.44 12.34 15.79; C139 1.12 12.64 16.37; H140 4.39 13.00 16.32; H141 3.22 14.32 16.08; H142 3.15 13.35 17.53; H143 0.36 11.94 16.03; H144 1.14 12.58 17.46; H145 0.78 13.66 16.12"}, "notes_on_the_results": {"doubts": ["The path's start lies 1.12 eV above the adsorbed complex. No path up to it was converged, so a higher saddle may lie there. Or a much easier way may start from that complex.", "At the path's start Hf109–N111 parted already. No saddle was located for that, and one may lie higher.", "By the path's start, Hf89–N138 and O107–Hf109 formed, and Hf109–N138 parted too. The equation doesn't show that, and the energies include it."]}, "run_times": ["search for the step's paths with the learned potential PET-MAD and D3(BJ) (145 atoms): 14,937 s on 16 vCPUs (AMD EPYC).", "first guesses at the step's saddles with the learned potential PET-MAD and D3(BJ) (145 atoms): 1,219 s on 16 vCPUs (AMD EPYC).", "searches for saddles and their ends with a learned potential, and not DFT, 3 runs (145 atoms): 35 to 456 s each on one shared H100.", "turning groups about their bonds, with no energies: 3 s on 4 vCPUs (Intel Xeon).", "relaxations with a learned potential, and not DFT, 2 runs (145 atoms): 82 to 107 s each on one shared H100.", "checks of the proposed structures with the learned potential PET-MAD and D3(BJ), 2 runs (145 atoms): 34 to 438 s each on 8 vCPUs (AMD EPYC).", "r²SCAN+rVV10 relaxation in our DFT code, with the learned potential PET-MAD choosing the steps, 7 runs (108 to 145 atoms): 40 to 166 s each on 16 vCPUs (AMD EPYC).", "r²SCAN+rVV10 single point in our DFT code, with a search for lower electronic states, 10 runs (108 to 145 atoms): 84 to 292 s each on 16 vCPUs (AMD EPYC).", "r²SCAN+rVV10 relaxation of a molecule in our DFT code, with the learned potential PET-MAD choosing the steps (37 atoms): 97 s on 16 vCPUs (AMD EPYC).", "r²SCAN+rVV10 single point of a molecule in our DFT code, with a search for lower electronic states (37 atoms): 53 s on 16 vCPUs (AMD EPYC).", "r²SCAN+rVV10 search for saddles and their ends in our DFT code, with the learned potential PET-MAD choosing the steps (145 atoms): 1,593 s on 16 vCPUs (AMD EPYC).", "search for the lowest product with the learned potential PET-MAD and D3(BJ) (145 atoms): 639 s on 16 vCPUs (Intel Xeon).", "rev-vdW-DF2 single point in our DFT code, with a search for lower electronic states, 2 runs (108 to 145 atoms): 39 to 102 s each on 16 vCPUs (AMD EPYC).", "RPBE single point in our DFT code, with a search for lower electronic states, 2 runs (108 to 145 atoms): 36 to 90 s each on 16 vCPUs (AMD EPYC).", "HSE06-D3(BJ) single point in our DFT code, with a search for lower electronic states, 2 runs (108 to 145 atoms): 21 to 22 s each on one H200.", "ωB97M-V single point in our DFT code, with a search for lower electronic states, 2 runs (108 to 145 atoms): 50 to 51 s each on one H200.", "rev-vdW-DF2 single point of a molecule in our DFT code, with a search for lower electronic states (37 atoms): 39 s on 16 vCPUs (AMD EPYC).", "RPBE single point of a molecule in our DFT code, with a search for lower electronic states (37 atoms): 22 s on 16 vCPUs (AMD EPYC).", "HSE06-D3(BJ) single point of a molecule in our DFT code, with a search for lower electronic states (37 atoms): 14 s on one H200.", "ωB97M-V single point of a molecule in our DFT code, with a search for lower electronic states (37 atoms): 29 s on one H200.", "rev-vdW-DF2 single points on 3 structures in our DFT code, with a search for lower electronic states (145 atoms): 239 s on 16 vCPUs (AMD EPYC).", "RPBE single points on 3 structures in our DFT code, with a search for lower electronic states (145 atoms): 241 s on 16 vCPUs (Intel Xeon).", "HSE06-D3(BJ) single points on 3 structures in our DFT code, with a search for lower electronic states (145 atoms): 71 s on one H200.", "ωB97M-V single points on 3 structures in our DFT code, with a search for lower electronic states (145 atoms): 167 s on one H200.", "r²SCAN+rVV10 force constants by finite differences in our DFT code, 5 runs (37 to 145 atoms): 379 to 1,543 s each on 16 vCPUs (AMD EPYC)."]}